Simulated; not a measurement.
{"formula": "C6H18HgMnN4Sb2Se5", "space_group": "P-1", "property": "relaxed structure and formation energy", "method": {"name": "r²SCAN+rVV10", "program": "dft", "known_error": "On molecular and organic crystals with hydrogen in our tests, none with a Hubbard U, it put 14 formation energies 0.1 eV per atom below their measured enthalpies, and made volumes 5% too small, on average. Its competing phases and elements may have used any of our builds. Put on one zero, their energies agreed within 0.13 meV per atom in nine of ten, but about one magnetic run in fifty ended in another state."}, "notes": ["The values with spin–orbit coupling rest on a further run, with no atom moved and the spins started along c. All the others leave it out.", "The hull is built from a list of measured and predicted phases of these elements, in the same method. Most of those were relaxed by a learned potential and then loosely by DFT, which in a few left the potential's cell as it was.", "In our tests the cohesive energies of 22 transition metals missed by 0.4 eV per atom on average, and a compound carries its elements' errors in proportion.", "The formation energy leaves out zero-point energy, which matters with so much hydrogen, and in our tests those of compounds rich in N–H bonds lay 0.06 to 0.19 eV per atom below their measured enthalpies.", "An organic compound can lie far above the hull and still keep, since its bonds change only over high barriers.", "The groups are judged by their atoms' distances, and leave out bonds to metals.", "A label such as N1 counts that element's sites, in the structure's order.", "Our list of phases has no other structure of this formula, so none was compared.", "Without a U, the gap in r²SCAN+rVV10 of a compound with moments on an open d shell can be several times too narrow.", "r²SCAN+rVV10 can choose the wrong magnetic order, or give one to a crystal that really has none."], "structure": {"cell": {"a": 7.51, "b": 10.675, "c": 12.544, "alpha": 69.18, "beta": 78.74, "gamma": 87.26}, "sites": [["N", "2i", -0.0035, 0.285, 0.2723], ["N", "2i", 0.1364, 0.9587, 0.2467], ["N", "2i", 0.206, 0.2236, 0.083], ["N", "2i", 0.4734, 0.2268, 0.2136], ["H", "2i", -0.0136, 0.1194, 0.0709], ["H", "2i", -0.0008, 0.9383, 0.2695], ["H", "2i", 0.0485, 0.3723, 0.272], ["H", "2i", 0.0404, 0.3645, 0.9806], ["H", "2i", 0.1074, 0.7446, 0.6577], ["H", "2i", 0.1522, 0.7739, 0.8269], ["H", "2i", 0.1399, 0.9039, 0.0983], ["H", "2i", 0.1614, 0.6001, 0.8516], ["H", "2i", 0.1652, 0.4265, 0.0582], ["H", "2i", 0.1766, 0.1372, 0.9582], ["H", "2i", 0.196, 0.8752, 0.2941], ["H", "2i", 0.3431, 0.974, 0.1047], ["H", "2i", 0.3696, 0.6541, 0.9514], ["H", "2i", 0.4038, 0.3322, 0.9347], ["H", "2i", 0.4258, 0.4143, 0.0976], ["H", "2i", 0.4413, 0.8516, 0.7833], ["H", "2i", 0.4666, 0.1719, 0.0191], ["H", "2i", 0.5149, 0.2757, 0.2617], ["Hg", "2i", 0.1628, 0.3332, 0.7202], ["Mn", "2i", 0.2012, 0.1335, 0.286], ["Sb", "2i", 0.2954, 0.574, 0.3793], ["Sb", "2i", 0.4323, 0.1714, 0.5315], ["C", "2i", 0.0722, 0.6863, 0.8362], ["C", "2i", 0.0874, 0.3399, 0.0633], ["C", "2i", 0.1349, 0.1181, 0.0517], ["C", "2i", 0.1952, 0.9814, 0.1216], ["C", "2i", 0.3955, 0.262, 0.0244], ["C", "2i", 0.4889, 0.3214, 0.0929], ["Se", "2i", 0.1301, 0.3423, 0.4951], ["Se", "2i", 0.1661, 0.6195, 0.1917], ["Se", "2i", 0.2463, -0.003, 0.4953], ["Se", "2i", 0.3404, 0.096, 0.7549], ["Se", "2i", 0.4034, 0.5227, 0.6884]], "relaxed_in": "r²SCAN+rVV10", "before_relaxation": {"source": "a measured one from the Crystallography Open Database", "space_group": "P-1", "cell": {"a": 7.54, "b": 10.827, "c": 12.596, "alpha": 69.4, "beta": 78.06, "gamma": 86.22}, "sites": [["N", "2i", 0.0013, 0.2807, 0.2747], ["N", "2i", 0.1401, 0.9548, 0.2512], ["N", "2i", 0.2095, 0.2125, 0.0886], ["N", "2i", 0.4751, 0.2198, 0.2164], ["H", "2i", 0.0059, 0.1111, 0.0716], ["H", "2i", 0.0213, 0.9334, 0.2756], ["H", "2i", 0.0413, 0.3541, 0.2831], ["H", "2i", 0.0493, 0.3462, 0.9961], ["H", "2i", 0.0873, 0.7575, 0.6646], ["H", "2i", 0.1369, 0.7666, 0.8272], ["H", "2i", 0.1382, 0.908, 0.1086], ["H", "2i", 0.1412, 0.6149, 0.847], ["H", "2i", 0.1618, 0.4064, 0.0585], ["H", "2i", 0.1806, 0.123, 0.9757], ["H", "2i", 0.2035, 0.8862, 0.2905], ["H", "2i", 0.325, 0.9671, 0.1052], ["H", "2i", 0.3824, 0.6732, 0.9405], ["H", "2i", 0.402, 0.3156, 0.9505], ["H", "2i", 0.4339, 0.3932, 0.0942], ["H", "2i", 0.441, 0.8436, 0.7837], ["H", "2i", 0.468, 0.1746, 0.0187], ["H", "2i", 0.4993, 0.2616, 0.2631], ["Hg", "2i", 0.1683, 0.344, 0.7142], ["Mn", "2i", 0.2031, 0.1273, 0.2896], ["Sb", "2i", 0.2966, 0.5767, 0.3744], ["Sb", "2i", 0.429, 0.1754, 0.5286], ["C", "2i", 0.0648, 0.6924, 0.8336], ["C", "2i", 0.0928, 0.3298, 0.0671], ["C", "2i", 0.1373, 0.1074, 0.0575], ["C", "2i", 0.1945, 0.975, 0.1257], ["C", "2i", 0.4012, 0.2514, 0.0271], ["C", "2i", 0.4906, 0.3097, 0.0953], ["Se", "2i", 0.1382, 0.3499, 0.4932], ["Se", "2i", 0.1587, 0.6159, 0.1946], ["Se", "2i", 0.243, 0.0035, 0.501], ["Se", "2i", 0.3414, 0.1081, 0.7482], ["Se", "2i", 0.4043, 0.5185, 0.6955]]}}, "values": {"formation_energy_eV_per_atom": -0.244, "energy_above_hull_meV_per_atom": 70, "cohesive_energy_eV_per_atom": 3.78, "band_gap_eV": 1.68, "gap_is_direct": true, "least_direct_gap_eV": 1.68, "density_g_per_cm3": 3.75, "volume_Å3_per_atom": 12.45, "magnetic_order": "antiferromagnetic", "kind_of_order_is_decided_in_this_method": true, "net_moment_μB_per_formula_unit": 0.0, "formation_energy_with_spin_orbit_eV_per_atom": -0.244, "band_gap_with_spin_orbit_eV": 1.64, "covalent_groups_of_non_metals_per_formula_unit": {"C6H18N4": 1}, "dimensions_of_bonding": 2, "is_polar": false, "nearest_neighbours_Å": {"N–H": 1.02, "H–C": 1.09, "N–C": 1.47, "N–Mn": 2.16, "Sb–Se": 2.56, "Mn–Se": 2.59, "Hg–Se": 2.61}, "neighbours": {"N1, N2 and N4": "2 H at 1.02 to 1.03 Å (106 to 107° apart), 1 C at 1.47 to 1.48 Å and 1 Mn at 2.16 to 2.20 Å (C–N–Mn 110 to 112°)", "N3": "3 C at 1.47 Å and 1 Mn at 2.37 Å", "H1, H4, H6, H7, H8, H9, H10, H12, H13, H14, H15 and H17": "1 C at 1.09 to 1.10 Å", "H2, H3, H16 and H18": "1 N at 1.02 to 1.03 Å, facing 1 Se at 2.58 to 2.68 Å (N–H···Se 157 to 159°)", "H5": "1 N at 1.02 Å, facing 1 Se at 2.83 Å (N–H···Se 134°)", "H11": "1 N at 1.02 Å, facing 1 Se at 3.42 Å (N–H···Se 113°, beyond van der Waals contact)", "Hg": "4 Se at 2.61 to 2.85 Å [HgSe₄, with angles of 90 to 130°]", "Mn": "4 N at 2.16 to 2.37 Å and 1 Se at 2.59 Å [distorted MnN₄Se trigonal bipyramid]", "Sb1": "3 Se (1 at 2.56, 1 at 2.60 and 1 at 2.61 Å) [SbSe₃ trigonal pyramid]", "Sb2": "4 Se at 2.58 to 2.98 Å [SbSe₄, with angles of 87 to 165°; 1 more Se at 3.53 Å]", "C1, C2, C3, C4, C5 and C6": "2 H at 1.09 to 1.10 Å (107 to 108° apart), 1 N at 1.47 to 1.48 Å and 1 C at 1.51 to 1.52 Å (N–C–C 109 to 111°)", "Se1": "2 Sb at 2.61 and 2.85 Å and 1 Hg at 2.85 Å", "Se2, Se4 and Se5": "1 Sb at 2.56 to 2.60 Å and 1 Hg at 2.61 to 2.74 Å (Sb–Se–Hg 87 to 103°)", "Se3": "1 Mn at 2.59 Å and 2 Sb at 2.59 and 2.98 Å"}, "shortest_distances_of_other_pairs_Å": {"Hg–Sb": 3.66, "Mn–Sb": 3.96}, "lowest_mixture_of_other_formulas": [{"formula": "NH3", "space_group": "P2_13", "share_of_atoms": 0.324, "formation_energy_eV_per_atom": -0.365, "structure_is_from": "the Materials Project"}, {"formula": "CH4", "space_group": "I-43m", "share_of_atoms": 0.203, "formation_energy_eV_per_atom": -0.258, "structure_is_from": "the Materials Project"}, {"formula": "Mn(NH3)Se", "space_group": "P2_1/m", "share_of_atoms": 0.162, "formation_energy_eV_per_atom": -0.564, "structure_is_from": "our own calculations"}, {"formula": "Sb2Se3", "space_group": "Pnma", "share_of_atoms": 0.135, "formation_energy_eV_per_atom": -0.289, "structure_is_from": "the Materials Project"}, {"formula": "C", "share_of_atoms": 0.122}, {"formula": "HgSe", "space_group": "P3_221", "share_of_atoms": 0.054, "formation_energy_eV_per_atom": -0.254, "structure_is_from": "the Materials Project"}], "energy_above_that_mixture_meV_per_atom": 70}, "measured": ["Measured at an unlisted temperature: a = 7.540 Å, b = 10.827 Å, c = 12.596 Å, α = 69.40°, β = 78.06° and γ = 86.22° (Wang et al., Dalton Transactions, 2012; COD 7019153). The relaxed volume is 2.1% smaller. In the measured cell, the relaxed fractional coordinates put every atom but H within 0.13 Å of its measured place, and every H within 0.25 Å. A measured place of H is often rough, above all where it was found with X-rays, which hardly see H and put it too near the atom that it is bonded to.", "Measured: volume 12.73 Å³/atom (296 K, diffraction)."], "notes_on_the_results": {"notes": ["DFT reaches this structure both by itself and after a learned potential has taken the relaxation's first steps. No distortion of lower symmetry was looked for, except any that an order of spins or orbitals brings, so the crystal may be unstable against one.", "Through its 4 Se, Hg shares an edge with 1 Sb, and corners with 3 Sb. Through its 4 N and 1 Se, Mn shares corners with 2 Sb. Through its 3 Se, Sb1 shares corners with 3 Hg and 1 Sb (Sb–Se–Sb 101°). Through its 4 Se, Sb2 shares edges with 1 Hg and 1 Sb, and corners with 2 Mn and 1 Sb (Sb–Se–Sb 101°). That count leaves out C.", "The strongest bonds, judged by their lengths, form layers, and the shortest contact between those is H–H at 2.55 Å. Between atoms other than H it is C–C at 3.53 Å.", "The formation energy is relative to N₂ molecules, H₂ molecules, solid Hg, antiferromagnetic δ-Mn (lower in r²SCAN+rVV10 than its usual form), rhombohedral Sb, graphite and trigonal Se.", "The HgSe in the mixture lies 24 meV per atom below its usual form, which is in space group F-43m (COD 9000047).", "The relaxed crystal is itself among the listed phases, and the Materials Project or the COD lists a sample in its space group.", "The band gap is direct, at the zone-boundary point k = (0.5, 0, 0.5). The conduction bands are as low at a point near k = (0.27, −0.33, 0.38), to within 0.01 eV. Here k is in the reciprocal axes of the conventional cell."]}, "run_times": {"relaxation_and_ground_state": ["The learned potential PET-OMat, first guess at the structure, which DFT may not use (74 atoms): 33 s on 4 vCPUs (AMD EPYC).", "r²SCAN+rVV10 single point, 23 runs (spin-polarised): from 18 s (74 atoms, 12 k-points, light settings) to 41 s (148 atoms, 6 k-points, light settings) on 16 vCPUs (AMD EPYC), summing to 11 min.", "r²SCAN+rVV10 relaxation, 4 runs (74 atoms, spin-polarised): from 76 s (12 k-points, 10 steps) to 2.2 min (12 k-points, 14 steps) on 16 vCPUs (AMD EPYC), summing to 7.0 min.", "r²SCAN+rVV10 single point with band energies, 4 runs (74 atoms, spin-polarised): from 52 s (12 k-points, bands at 12 k-points) to 4.0 min (45 k-points, bands at 74 k-points) on 16 vCPUs (AMD EPYC), summing to 10 min.", "r²SCAN+rVV10+SOC single point with band energies (74 atoms, 12 k-points, bands at 12 k-points): 2.9 min on 16 vCPUs (AMD EPYC).", "Together these used 8.4 vCPU-hours."]}}